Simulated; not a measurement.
{"formula": "KSb5S8", "space_group": "Pc", "property": "relaxed structure and ground state", "method": {"name": "RPBE", "program": "dft", "in_general": "The crystal is relaxed with density functional theory in a plane-wave PAW code, using RPBE, a GGA functional, with spin. DFT starts from a learned potential's guess (PET-MAD or PET-OMat) where that lies near the starting structure, and from the starting structure too where the guess goes far. A few collinear magnetic orders are tried wherever a moment survives, and the relaxation keeps the starting symmetry unless such an order lowers it. All this is at 0 K, for perfectly ordered crystals, without zero-point energy, spin–orbit coupling, a Hubbard U or long-range dispersion forces."}, "values": {"volume_Å3_per_atom": 37.88, "density_g_per_cm3": 2.83, "formation_energy_eV_per_atom": -0.387, "band_gap_eV": 2.0, "least_direct_gap_eV": 2.03, "magnetic_order": "none"}, "structure": {"cell": {"a": 8.798, "b": 21.895, "c": 14.771, "beta": 131.79}, "sites": [["K", "2a", 0, 0.0565, 0], ["K", "2a", 0.1698, 0.468, 0.368], ["Sb", "2a", -0.0186, 0.1034, 0.6919], ["Sb", "2a", 0.3042, 0.2522, 0.2753], ["Sb", "2a", 0.432, 0.2598, 0.652], ["Sb", "2a", 0.5377, 0.3726, 0.1587], ["Sb", "2a", 0.4316, 0.0429, 0.4233], ["Sb", "2a", 0.573, 0.4806, 0.7878], ["Sb", "2a", 0.7215, 0.1319, 0.3594], ["Sb", "2a", 0.7399, 0.2207, 0.0162], ["Sb", "2a", 1.0076, 0.2909, 0.9209], ["Sb", "2a", 1.0522, 0.3616, 0.5939], ["S", "2a", 0.0605, 0.1637, 0.1882], ["S", "2a", 0.1828, 0.3923, 0.9684], ["S", "2a", 0.0592, 0.0951, 0.5583], ["S", "2a", 0.1959, 0.4684, 0.6605], ["S", "2a", 0.3207, 0.2909, 0.7617], ["S", "2a", 0.4307, 0.2491, 0.1722], ["S", "2a", 0.298, 0.0656, 0.8924], ["S", "2a", 0.5367, 0.4082, 0.3194], ["S", "2a", 0.6943, 0.34, 0.7277], ["S", "2a", 0.5206, 0.0332, 0.2952], ["S", "2a", 0.6179, 0.4881, 0.147], ["S", "2a", 0.6068, 0.1794, 0.4552], ["S", "2a", 0.7132, 0.1825, 0.8517], ["S", "2a", 0.9334, 0.3169, 0.0566], ["S", "2a", 0.7667, 0.0093, 0.6228], ["S", "2a", 1.1353, 0.3348, 0.4717]], "relaxed_in": "RPBE", "starting_structure": "a calculated one from the Materials Project", "before_relaxation": {"space_group": "Pc", "cell": {"a": 8.375, "b": 19.658, "c": 12.339, "beta": 131.91}, "sites": [["K", "2a", 0, 0.0506, 0], ["K", "2a", 0.0701, 0.4425, 0.2672], ["Sb", "2a", 0.0694, 0.1277, 0.739], ["Sb", "2a", 0.2727, 0.2591, 0.261], ["Sb", "2a", 0.2852, 0.2284, 0.5671], ["Sb", "2a", 0.4382, 0.3729, 0.059], ["Sb", "2a", 0.4984, 0.0451, 0.4709], ["Sb", "2a", 0.4991, 0.4591, 0.72], ["Sb", "2a", 0.6744, 0.1516, 0.2994], ["Sb", "2a", 0.695, 0.2163, 0.0095], ["Sb", "2a", 0.8708, 0.2893, 0.8156], ["Sb", "2a", 0.9265, 0.3507, 0.5367], ["S", "2a", 0.0456, 0.1606, 0.2173], ["S", "2a", 0.0553, 0.4003, 0.8542], ["S", "2a", 0.0817, 0.1117, 0.5479], ["S", "2a", 0.1004, 0.459, 0.5546], ["S", "2a", 0.2536, 0.2793, 0.734], ["S", "2a", 0.3062, 0.2233, 0.0896], ["S", "2a", 0.4256, 0.0807, 0.9591], ["S", "2a", 0.4696, 0.4059, 0.2628], ["S", "2a", 0.5157, 0.341, 0.6089], ["S", "2a", 0.5184, 0.037, 0.2827], ["S", "2a", 0.5389, 0.4934, 0.0532], ["S", "2a", 0.6364, 0.1969, 0.4676], ["S", "2a", 0.6543, 0.1684, 0.8114], ["S", "2a", 0.8676, 0.3228, 0.0107], ["S", "2a", 0.8795, 0.0176, 0.6876], ["S", "2a", 0.9205, 0.2935, 0.3573]]}}, "notes_on_the_results": {"notes": ["Relaxed KSb₅S₈: space group Pc, 56 atoms in the primitive cell, 37.88 Å³ per atom, 2.83 g/cm³", "Neighbours: K1 has 7 S at 3.38 to 3.87 Å [1 more S at 4.59 Å]. K2 has 6 S at 3.37 to 3.97 Å [1 more S at 4.17 Å]. Sb1 and Sb5 have 4 S (3 at 2.49 to 2.55 and 1 at 3.24 to 3.25 Å) [SbS₃ trigonal pyramid; more S from 3.82 Å]. Sb2 and Sb4 have 4 S at 2.41 to 3.01 Å [SbS₄, with angles of 82 to 176°]. Sb3 has 4 S at 2.48 to 2.82 Å [SbS₄, all to one side, with angles of 86 to 172°]. Sb6, Sb7, Sb8 and Sb10 have 3 S at 2.43 to 2.54 Å [SbS₃ trigonal pyramid]. Sb9 has 5 S (3 at 2.52 to 2.55 and 2 at 3.14 to 3.17 Å) [SbS₃ trigonal pyramid]. S1, S2, S3 and S4 have 2 Sb at 2.48 to 2.54 Å (98 to 117° apart) and 1 K at 3.37 to 3.51 Å. S5 and S9 have 2 Sb at 2.48 to 2.53 Å (93 to 101° apart). S6 has 3 Sb (1 at 2.41, 1 at 2.91 and 1 at 3.17 Å). S7 and S15 have 2 Sb at 2.49 to 2.55 Å (102 to 123° apart) and 1 K at 3.81 to 3.87 Å. S8 has 2 Sb at 2.50 and 2.54 Å (93° apart) and 1 K at 3.97 Å. S10 and S11 have 2 Sb at 2.46 to 2.66 Å (91 to 98° apart) and 2 K at 3.43 to 3.71 Å. S12 has 4 Sb (2 at 2.45 to 2.69 and 2 at 3.24 to 3.25 Å, the nearest two 101° apart). S13 has 3 Sb (1 at 2.43, 1 at 2.82 and 1 at 3.14 Å) and 1 K at 3.38 Å. S14 has 3 Sb (1 at 2.52, 1 at 2.55 and 1 at 3.01 Å, the nearest two 97° apart). S16 has 2 Sb at 2.43 and 2.71 Å (89° apart) and 1 K at 3.40 Å. The shortest Sb–Sb distance is 3.61 Å.", "DFT ends in this structure both from the starting structure and from a learned potential's guess.", "Formation energy: −0.387 eV per atom, from bcc K (space group Im-3m), rhombohedral Sb (space group R-3m) and orthorhombic S₈ (space group Fddd).", "Magnetism: no moments survive from a start with parallel spins.", "Band gap (RPBE): 2.00 eV, indirect, from a point near k = (0.34, 0, −0.22) to the zone-boundary point k = (0, 0.5, 0). At their nearest, the two edges' k-points lie 0.30 Å⁻¹ apart. The least direct gap is 2.03 eV, at the zone-boundary point k = (0, 0.5, 0). Here k is in the reciprocal axes of the conventional cell."]}, "run_times": {"this_calculation": ["The learned potential PET-MAD, first guess at the structure, which DFT may not use (56 atoms): 15 s on 4 vCPUs (Intel Xeon).", "RPBE single point, 2 runs (56 atoms, 8 k-points, spin-polarised): 35 to 41 s each on 16 vCPUs (Intel Xeon).", "RPBE relaxation, 6 runs (56 atoms): from 19 s (4 k-points, 2 steps) to 2.5 min (8 k-points, 18 steps) on 16 vCPUs, summing to 9.0 min.", "RPBE single point with band energies, 3 runs (56 atoms, 6 k-points): from 40 s (bands at 11 k-points) to 3.4 min (bands at 48 k-points) on 16 vCPUs (AMD EPYC), summing to 5.3 min.", "Together these used 4.2 vCPU-hours."]}}